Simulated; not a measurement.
{"formula": "CaMgGe2O6", "space_group": "C2/c", "property": "large polarons", "method": {"name": "r²SCAN, by Fröhlich's model and Feynman's solution of it, from the band masses, the Born charges and the vibrations at Γ", "program": "dft", "known_error": "In our tests on six simple semiconductors and halides, the electrons' coupling lay within 20% of the value that follows from measurements in five (listed by Devreese, arXiv:cond-mat/0004497) and was half of it in CuCl (whose measured phonon we took from memory), and holes, edges of d or f bands and compounds of Pb, Bi or Po weren't tested."}, "notes": ["Masses are in electron masses, at the polar phonons' energy from each band edge, and α is the Fröhlich coupling. The model leaves out short-range forces, which can trap a carrier whatever its α.", "Here k is in the reciprocal vectors of the cell that is given.", "The remaining notes are on the crystal's structure and ground state.", "The gap in r²SCAN is typically 20 to 30% too narrow, by our tests."], "caution": "Some of these results are doubtful; see the notes after them.", "structure": {"cell": {"a": 10.124, "b": 8.95, "c": 5.432, "beta": 105.28}, "sites": [["Ca", "4e", 0, 0.1949, 0.25], ["Mg", "4e", 0, 0.5886, 0.25], ["Ge", "8f", 0.2156, 0.0991, 0.7727], ["O", "8f", 0.1081, 0.4089, 0.1333], ["O", "8f", 0.1355, 0.2633, 0.6591], ["O", "8f", 0.1411, 0.0286, 0.0144]], "relaxed_in": "r²SCAN", "starting_structure": "a calculated one from the Materials Cloud three-dimensional crystals database, as copied in the data set Massive Atomic Diversity"}, "values": {"electron_frohlich_coupling": 1.85, "electron_polaron_binding_meV": 129, "electron_polaron_mass_m_e": 0.58, "hole_frohlich_coupling": 5.55, "hole_polaron_binding_meV": null, "hole_polaron_mass_m_e": null, "mean_longitudinal_polar_phonon_meV": 68}, "ground_state": {"method": "r²SCAN", "program": "dft", "energy_above_hull_meV_per_atom": 0, "magnetic_order": "none"}, "notes_on_the_results": {"notes": ["ε∞ is 3.20 and ε₀ is 8.95, and 1/ε∞ − 1/ε₀, as a mean over directions, is 0.201. The longitudinal polar modes that screen most lie between 35 and 109 meV. One mean stands for them only roughly.", "Electrons, at Γ: the conductivity mass is 0.41, and α uses ⟨√m⟩² = 0.41. Summed over the polar modes, α is 1.85, and with a mean phonon of 68 meV the length √(ħ/2mω) is 11.7 Å. The polaron is bound by 129 meV, and its mass is 0.58.", "Holes, at the zone-boundary point k = (1, 0, 0): the conductivity mass is 3.2, and α uses ⟨√m⟩² = 3.7. Summed over the polar modes, α is 5.55, and with a mean phonon of 68 meV the length √(ħ/2mω) is 3.9 Å. The polaron is bound by 419 meV, and its mass is 29. With the band's anisotropy, the coupling is taken to add to the polaron's mass as α = 6.44 would in a round band. By direction and band, the masses run from about 1.7 to 7.4 or more, so one mass stands for them only roughly. The polaron's binding and mass count as no value, since so strongly coupled a carrier may well trap itself and hop, which a large polaron's model doesn't describe."]}, "run_times": {"this_property": ["r²SCAN DFPT Γ-point phonons, permittivity and Born charges with their ground state (20 atoms, 48 k-points, further k-points of its own for the field's response): 53 s on 16 vCPUs (Intel Xeon).", "r²SCAN single point with band energies, 2 runs (20 atoms, 48 k-points, bands at 105 k-points): 8 to 9 s each on 16 vCPUs (AMD EPYC).", "Together these used 19 vCPU-minutes."]}}